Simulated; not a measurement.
{"formula": "C5H6N4O", "space_group": "P2_1/c", "property": "Bader charges", "method": {"name": "r²SCAN+rVV10, with Bader's analysis of the density", "program": "our DFT code", "known_error": "In our tests on over 100 crystals, our DFT code's and VASP's mean charges of an element differed by 0.01 e in the median, and by about 0.3 e at most, in perchlorates, where our DFT code's match a calculation with all the electrons."}, "notes": ["Sites are numbered by element in the order of the structure's list, and are given only where an element's atoms differ by 0.05 e or more.", "A Bader charge is not an oxidation state: in a salt it's usually smaller, and in an alloy it also counts how the atoms share the space.", "Our own script averages the atoms' charges, and gives any maximum of the density on a bond between two like atoms of a non-metal or metalloid to those atoms.", "The remaining notes are on the crystal's structure and ground state.", "In a crystal of molecules, the gap in r²SCAN+rVV10 was typically 35 to 45% narrower than by G₀W₀ in our tests."], "caution": "The crystal's structure or ground state is in some doubt; see the notes after the results.", "structure": {"cell": {"a": 7.184, "b": 7.926, "c": 10.031, "beta": 100.6}, "sites": [["C", "4e", 0.0855, 0.1416, 0.3439], ["C", "4e", 0.1259, 0.2245, 0.9332], ["C", "4e", 0.2426, 0.2412, 0.5564], ["C", "4e", 0.2595, 0.5351, 0.9964], ["C", "4e", 0.3298, 0.7083, 0.0284], ["H", "4e", -0.0023, 0.1593, 0.2446], ["H", "4e", 0.0719, 0.0991, 0.9071], ["H", "4e", 0.2879, 0.1603, 0.1305], ["H", "4e", 0.293, 0.7236, 0.331], ["H", "4e", 0.3779, 0.5705, 0.4422], ["H", "4e", 0.4592, 0.0776, 0.7437], ["O", "4e", 0.4656, 0.5892, 0.6621], ["N", "4e", 0.1512, 0.5139, 0.8743], ["N", "4e", 0.2995, 0.6771, 0.4261], ["N", "4e", 0.3099, 0.0867, 0.5886], ["N", "4e", 0.4097, 0.7415, 0.1524]], "relaxed_in": "r²SCAN+rVV10", "starting_structure": "a measured one from the Crystallography Open Database"}, "values": {"mean_charges_e": {"C": 0.69, "H": 0.31, "O": -0.82, "N": -1.13}, "charges_of_unlike_sites_e": {"C1": 0.56, "C2": -0.01, "C3": 0.55, "C4": 1.16, "C5": 1.19, "H1": 0.1, "H2": 0.1, "H3": 0.12, "H4": 0.47, "H5": 0.46, "H6": 0.63, "N1": -1.27, "N2": -1.26, "N3": -1.31, "N4": -0.67}, "mean_basin_volumes_Å3": {"C": 8.4, "H": 4.2, "O": 14.3, "N": 14.7}}, "ground_state": {"method": "r²SCAN+rVV10", "program": "our DFT code", "energy_above_hull_meV_per_atom": 282, "magnetic_order": "none"}, "notes_on_the_results": {"notes": ["The remaining notes are on the crystal's structure and ground state.", "Its volume ends 5% smaller than in the measured structure from which it began. The calculation leaves out thermal and zero-point expansion.", "Learned potentials relaxed some other structures of this formula and put them higher, and DFT didn't calculate them, so one may still be lower."]}, "run_times": {"this_property": ["Our DFT code, r²SCAN+rVV10 single point with Bader charges (64 atoms, 72 k-points): 41 s on 16 vCPUs (Intel Xeon)."]}}